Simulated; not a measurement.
{"formula": "NbNiP", "space_group": "Pnma", "property": "plasma frequency and Fermi velocity", "method": {"name": "r²SCAN", "program": "The DFT code and BoltzTraP2 26.3.1", "known_error": "In our tests on 28 metals, its plasma frequencies missed the measured ones by 13% in the median and were mostly too high, most of all in the magnets Fe and FeSn, at 1.7 and 2.6 times the measured."}, "notes": ["BoltzTraP2 interpolated the bands from 4030 irreducible k-points. The sums over the Fermi surface are at 300 K, without spin–orbit coupling. The plasma frequency is Drude's, unscreened. All electrons are taken to have one mean free path λ, which isn't calculated. Correlations that make electrons heavier are left out."], "structure": {"cell": {"a": 6.115, "b": 3.577, "c": 7.058}, "sites": [["Nb", "4c", 0.0209, 0.25, 0.1667], ["Ni", "4c", 0.1508, 0.25, 0.5684], ["P", "4c", 0.2842, 0.25, 0.879]], "relaxed_in": "r²SCAN", "starting_structure": "a calculated one from the Materials Project"}, "values": {"plasma_frequency_eV": 2.18, "rms_fermi_velocity_1e5_m_per_s": 3.91, "resistivity_times_mean_free_path_1e-16_ohm_m2": 42.2, "lowest_plasma_frequency_eV": 2.04, "highest_plasma_frequency_eV": 2.29, "resistivity_times_mean_free_path_along_best_axis_1e-16_ohm_m2": 38.5, "resistivity_times_mean_free_path_along_worst_axis_1e-16_ohm_m2": 45.4}, "ground_state": {"method": "r²SCAN", "program": "dft", "energy_above_hull_meV_per_atom": 0, "magnetic_order": "none"}, "notes_on_the_results": {"notes": ["The plasma frequency is 2.29 eV along c, 2.20 along a and 2.04 along b, with a root mean square of 2.18.", "The resistivity times λ is 38.5 × 10⁻¹⁶ Ω m² along c, 43.2 along a and 45.4 along b, with a harmonic mean of 42.2."]}, "run_times": {"this_property": ["r²SCAN single point with band energies, 12 runs (12 atoms, 320 k-points): from 11 s (bands at 320 k-points) to 38 s (bands at 1,344 k-points) on 16 vCPUs, summing to 4.9 min.", "BoltzTraP2, band interpolation and Boltzmann transport, 4 runs (12 atoms, 6 bands): from 2 s (96 irreducible k-points) to 11 s (1,456 irreducible k-points) on 4 vCPUs (AMD EPYC), summing to 20 s.", "BoltzTraP2, band interpolation and Boltzmann transport (12 atoms, 6 bands, 4,030 irreducible k-points): 52 s on 32 vCPUs (Intel Xeon).", "Together these used 1.8 vCPU-hours."]}}